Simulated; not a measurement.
{"material": "amorphous In₆₁Hf₂₈W₁₁ oxide", "family": "amorphous oxide semiconductors", "design": {"base": "In", "second": "W", "second_percent": 11, "third": "Hf", "third_percent": 28, "fourth": null, "fourth_percent": 0}, "nominal_atomic_percent": {"Hf": 9.98, "In": 21.75, "O": 64.35, "W": 3.92}, "method": "The learned potential PET-MAD-S 1.6 cooled 6 melts of about 101 atoms (starting temperature 4000 to 4500 K) at 88 to 98 K/ps, with its pressure corrected to DFT's, to 45% of their starting temperature, and then to 300 K in a few ps. r²SCAN+rVV10 then relaxed each glass's atoms and volume at 0 K. Springs kept the hot anions from pairing. So fast a quench leaves more disorder than a real glass has, and the composition may really crystallise or unmix. VASP then calculated the cells in r²SCAN+rVV10 at one k-point, without spin. A cell counts as relaxed if no force is over 0.15 eV/Å. A learned potential proposes how the ions follow a strain or a field, and directions in which it slides are pinned. That can leave one cell's modulus a fifth too high. The moduli are Voigt's averages, an upper bound. Neighbours are counted within 1.32 times the cation's usual distance to its three nearest anions, and their means are over the cations. The mean bond length averages each kind of bond's median. The formation energy is from the elements' crystals and molecules, whose runs had their own cutoff and k-meshes, with no correction. The electrons' responses are plain r²SCAN's. The spectrum is of independent electrons on a finer mesh, with the empty bands raised by HSE06's shift. Tauc's line is fitted where α is 30,000 to 200,000 per cm, and no gap is given where it ends well below the cells' lowest transitions. The index is at 633 nm, from ε∞ in a finite field, with that spectrum's dispersion.", "check_against_measurements": {"summary": "Against measurements on dense films and bulk glasses of oxides and oxynitrides, this method's mean error, and its root-mean-square error in a change, were: density 1% low and 5% (45 cases); Young's modulus 18% low and 21% (29 cases); index 1% high and 3% (34 cases); dielectric constant κ 3% low and 37% (76 cases); Tauc gap 13% low and 23% (31 cases, and 1 with no value). Over amorphous materials of all sorts, they were 1% high and 2% for 50 bond lengths, and 1% high and 13% for 53 coordination numbers. No formation energy or thermal conductivity was compared.", "properties": {"density": {"bar": "met", "least_change_taken_as_resolved": "12%"}, "Young's modulus": {"bar": "missed, with an error in a change of 21% (23% among films), against a bar of 11% and 64% for predicting no change", "least_change_taken_as_resolved": "26%"}, "refractive index": {"bar": "missed, with an error in a change of 4.1% among films, against a bar of 3.5% and 19% for predicting no change", "least_change_taken_as_resolved": "7%"}, "dielectric constant κ": {"bar": "missed, with an error in a change of 37% (45% among films), against a bar of 15% and 90% for predicting no change", "least_change_taken_as_resolved": "57%"}, "mean bond length": {"bar": "missed, with an error in a change of 2.7% among films, against a bar of 2% and 22% for predicting no change", "least_change_taken_as_resolved": "4%"}, "mean coordination number": {"bar": "missed, with an error in a change of 13% (15% among films), against a bar of 10% and 69% for predicting no change", "least_change_taken_as_resolved": "17%"}}}, "density_g_per_cm3": {"mean": 7.61, "standard_error": 0.069, "cells": 6}, "youngs_modulus_gpa": {"mean": 107.623, "standard_error": 7.927, "cells": 6}, "refractive_index": {"mean": 2.091, "standard_error": 0.014, "cells": 4}, "static_dielectric_constant": {"mean": 17.07, "standard_error": 0.642, "cells": 4}, "tauc_gap_ev": {"mean": 3.528, "standard_error": 0.042, "cells": 4}, "mean_coordination": {"mean": 5.792, "standard_error": 0.066, "cells": 6}, "mean_bond_length_angstrom": {"mean": 2.109, "standard_error": 0.007, "cells": 6}, "formation_energy_ev_per_atom": {"mean": -2.426, "standard_error": 0.007, "cells": 6}, "reuss_lower_bound_on_youngs_modulus_gpa": 97.623, "neighbours": {"Hf": {"O": {"number": 6.267, "median_distance_angstrom": 2.101}}, "In": {"O": {"number": 5.621, "median_distance_angstrom": 2.157}}, "O": {"Hf": {"number": 0.964, "median_distance_angstrom": 2.101}, "In": {"number": 1.903, "median_distance_angstrom": 2.157}, "W": {"number": 0.341, "median_distance_angstrom": 1.871}}, "W": {"O": {"number": 5.542, "median_distance_angstrom": 1.871}}}, "spectrum": {"note": "Near and below the gap it includes the defect states that so fast a quench leaves.", "photon_energy_ev": [2.5, 3.0, 3.5, 4.0, 4.5, 5.0, 5.5, 6.0, 6.5], "epsilon_2": [0.0, 0.0, 0.019, 0.233, 0.874, 1.668, 2.403, 2.969, 3.197]}, "notes_on_the_results": {"remarks": ["HSE06's highest filled and lowest empty levels at Γ, which may be a defect's, lie 3.30, 3.47, 3.30, 3.43 eV apart in the cells. It puts the six levels on each side of the gap 1.07 eV further apart, on average, than r²SCAN does.", "Tauc's line is fitted to the cells' mean r²SCAN spectrum of independent electrons, raised by that much, where α is 30,000 to 200,000 cm⁻¹. α first reaches 10,000 cm⁻¹ at 3.85 eV and 100,000 cm⁻¹ at 4.65 eV.", "The cells' own indices are 2.129, 2.081, 2.066, 2.087, and those cells' mean density is 7.635 g/cm³."]}, "run_times": ["melt and quench on the learned potential PET-MAD-S 1.6 (with VASP's single points, to correct its pressure), 6 runs (101 atoms): 2,934 to 4,639 s each on 16 vCPUs (AMD EPYC, Intel Xeon).", "r²SCAN+rVV10 relaxation in VASP, 6 runs (101 atoms): 403 to 5,410 s each on 16 vCPUs (AMD EPYC, Intel Xeon).", "r²SCAN response to a field in VASP, 4 runs (101 atoms): 1,855 to 3,343 s each on 16 vCPUs (AMD EPYC, Intel Xeon).", "r²SCAN+rVV10 force constants in VASP, 4 runs (101 atoms): 1,004 to 1,304 s each on 16 vCPUs (AMD EPYC).", "r²SCAN+rVV10 elastic constants in VASP, 6 runs (101 atoms): 1,578 to 2,633 s each on 16 vCPUs (AMD EPYC, Intel Xeon).", "HSE06 levels in VASP, 4 runs (101 atoms): 278 to 521 s each on 16 vCPUs (AMD EPYC, Intel Xeon).", "r²SCAN optical spectrum in VASP, 4 runs (101 atoms): 1,489 to 2,108 s each on 16 vCPUs (AMD EPYC)."]}